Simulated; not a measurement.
{"formula": "BaBe2Si2O7", "space_group": "Pmn2_1", "property": "point defect", "of": {"defect": "Ba vacancy"}, "method": {"name": "r²SCAN supercell at one k-point, searched from several starting structures in PBEsol, corrected for its size, and set against HSE06's band edges", "program": "VASP 6.6.1, with our DFT code for the band edges and the permittivity, and pydefect 0.10.1 for the correction", "known_error": "This sort of defect wasn't checked systematically, but donors' levels deeper than 0.1 eV were 0.4 eV from measured ones on average, and anion vacancies' 0.6 eV, and localised holes were up to 0.8 eV too deep; formation energies were 0.5 eV off for Schottky and Frenkel pairs, nearly all in halides, and a like calculation of neutral oxygen vacancies was 0.8 eV off."}, "notes": ["Charges from +2 to −2 were calculated, in a supercell of 96 atoms whose images lie 9.8 Å apart. There, at one mean-value k-point, away from Γ, VASP relaxed 53 defect structures with PBEsol, and then, with r²SCAN, the best at each charge that the defect held. A relaxation stops, often at its first step in the second functional, once it is predicted to gain under 4 meV more in the first or 8 meV in the second, and that gain is counted. One that runs out of steps may have up to 50 meV left. The size correction (after Kumagai and Oba) uses a static permittivity of 8.7 to 9.5 by axis.", "The remaining notes are on the crystal's structure and ground state.", "The gap in r²SCAN is typically 20 to 30% too narrow, by our tests."], "caution": "Some of these results are doubtful; see the notes after them.", "values": {"host_band_gap_eV": 7.64, "stable_charges": null, "transition_levels": [{"charges": "0/-1", "above_valence_band_eV": null, "below_conduction_band_eV": null}, {"charges": "-1/-2", "above_valence_band_eV": 2.29, "below_conduction_band_eV": 5.34, "kind": "hole localised at the defect"}], "formation_energy_with_fermi_level_at_valence_band_top_eV": {"+1": 5.01, "0": null, "-1": 5.69, "-2": 7.99}, "formation_energy_with_fermi_level_in_mid_gap_eV": 0.35, "growth_for_these_energies": {"favours_the_defect": "most", "chemical_potentials_from_elements_at_0_K_eV": {"Ba": -6.64}, "in_equilibrium_with": ["O₂ gas at 1000 K and 1 bar", "solid Be₂SiO₄ from the Materials Project", "solid SiO₂ from the Materials Project"]}, "opposite_growth": {"chemical_potentials_from_elements_at_0_K_eV": {"Ba": -1.99}, "in_equilibrium_with": ["elemental Si", "solid BaBeSiO₄ from our own calculations", "solid BeO from the Materials Project"], "adds_to_formation_energy_eV": 4.65}, "unpaired_electrons": {"-1": 1, "-2": 0}, "capture_of_a_carrier": {"charge_before": -1, "captures": "electron", "zero_phonon_line_eV": 5.34, "relaxation_energy_eV": 1.39, "mean_phonon_energy_meV": 91, "huang_rhys_factor": 15.2, "classical_barrier_to_nonradiative_capture_eV": 2.83, "emission_peak_if_radiative_eV": 3.96, "emission_width_at_300_K_eV": 0.86}}, "structure": {"cell": {"a": 11.648, "b": 4.918, "c": 4.675}, "sites": [["Ba", "2a", 0, 0.2027, 0], ["Be", "4b", 0.2491, 0.8308, 0.007], ["Si", "4b", 0.1285, 0.675, 0.5209], ["O", "2a", 0, 0.7751, 0.4093], ["O", "4b", 0.133, 0.7302, 0.8603], ["O", "4b", 0.1394, 0.3553, 0.4522], ["O", "4b", 0.2231, 0.8663, 0.3579]], "relaxed_in": "r²SCAN", "starting_structure": "a measured one from the Crystallography Open Database"}, "ground_state": {"method": "r²SCAN", "program": "our DFT code", "energy_above_hull_meV_per_atom": 0, "magnetic_order": "none"}, "notes_on_the_results": {"notes": ["Aligned by the mean electrostatic potential, HSE06's valence-band top lies 0.85 eV below r²SCAN's, and its conduction-band bottom 0.18 eV above r²SCAN's, whose gap is 6.60 eV with the supercell's settings. Unless it is said below, a deep level stays put while those edges move, so its depth changes by that edge's shift.", "The level (0/−1) isn't given: a further hole may well be held like the one before it, but this method can't show how deeply. At the level (−1/−2) the hole is localised on a single O (one with 1 Ba, 1 Be and 1 Si neighbours). Its energy is taken from the orbital that it empties, in the distorted cell with that orbital filled, since r²SCAN would spread it out, and moves with the valence-band top from r²SCAN to HSE06.", "At a charge of −2, its 11 nearest O (at first 2.77 to 3.31 Å away) move about 0.1 Å outwards. At a charge of +1, with one unpaired electron and 78% of the atoms' spin on one O, one O atom nearby moves 2.6 Å towards the site, and then has 1 O at 1.38 Å. At a charge of −1 the defect has the localised hole. 80% of its orbital is on one O, with 10% on another O nearby. The first O's bond to Be, of 1.57 Å, lengthens by 0.12 Å, its bond to Si, of 1.60 Å, lengthens by 0.09 Å, and its bond to Ba, of 2.98 Å, lengthens by 0.17 Å.", "At a charge of 0 it or the atoms near it can rearrange, but the best such structure that was found misses being stable by 0.79 eV where it comes nearest: its 11 nearest O (at first 2.77 to 3.31 Å away) move by up to 0.1 Å outwards and 0.4 Å inwards, and two O have formed a bond of 1.50 Å.", "At a charge of −1 the defect can capture an electron from the conduction-band bottom, which frees 5.34 eV. The atoms then move, by 2.5 amu^½ Å in mass-weighted distance, and give 1.39 eV to phonons, so the emission peaks at 3.96 eV. Of that relaxation, 0.40 eV is the correction for the cell's size, mostly for the ions' polarisation beyond it. The motion and its forces are only those within the cell. By the forces that set off that motion, the phonons' mean energy is 91 meV, and so the Huang–Rhys factor is 15. That makes the band 0.84 eV wide at half its height in the cold, and 0.86 eV at 300 K. The two states' parabolas cross 2.8 eV up, which is the classical barrier to capture without light. Any error in HSE06's gap passes into these energies. Stiff modes rule the phonons' mean energy, so the Huang–Rhys factor is a lower bound. The electron is taken from its band's edge, though by this method it first traps itself in this crystal, by 0.62 eV, which would lower the zero-phonon line by as much. In our tests in GaN, this method's emission peaks were 0.15 to 0.9 eV too low.", "At a charge of +2 and 0 at least one starting structure didn't settle, or rearranged the whole cell, and is left out. At a charge of 0 or above, the vacancy's holes can bond the anions around it in many ways. So further starting structures brought those anions together, or moved one towards the empty site. The most promising new structures, if any, were also relaxed in r²SCAN, and count where it finds them clearly lower. A still lower one isn't ruled out.", "These further numbers aren't settled. A state at a charge of +2 isn't counted, since this method can't put a further, loosely held hole on the same footing as the trapped first one. If it is counted, then by r²SCAN's own states, at +2, +1, 0, −1 and −2, without the trapped one, (+2/+1) lies 0.04 eV above the valence-band top, (+1/−2) lies 0.99 eV above the valence-band top and the metastable (0/−1) lies 1.09 eV above the valence-band top. A carrier in a wide orbital is counted from its band edge there, and moves with it from r²SCAN to HSE06. The energy of so spread a hole depends on the cell. At its one k-point, the perfect crystal's highest filled level lies 0.02 eV below the valence-band top.", "By this method a hole also traps itself in the perfect crystal, by 0.97 eV, so no more than the rest of its depth binds it to the defect. Whether a charge more positive than 0 is stable isn't known, since that turns on an energy that this method can't give.", "These numbers aren't settled, and are only for information. The charges that came out stable are +1, −1 and −2. With the Fermi level at the valence-band top, the formation energy came out at 5.44 eV or less at a charge of 0. A bound isn't a run's energy, but that of the next charge with a weakly bound carrier added. Counted from the valence-band top, the runs put the level (+1/−1) at 0.34 eV.", "O₂ is taken as no richer than at 1000 K and 1 bar, and all else is at 0 K. With the Fermi level less than 3.64 eV below the conduction-band bottom its energy is below zero, so it would form until it had pushed the Fermi level back.", "Only the nearest neighbours are listed, so longer bonds may be left out. HSE06 often makes so wide a gap too narrow, by a few tenths of an eV or, in the widest, by over 2 eV, so levels may lie further from one edge or both than is given, and one just inside the true gap may be missed. The edges' error also passes into the formation energies of charged states, and of those with a shallow or localised carrier."]}, "run_times": {"this_property": ["Our DFT code, r²SCAN single point (24 atoms, 32 k-points): 13 s on 4 vCPUs (AMD EPYC).", "Our DFT code, HSE06 single point with band energies (24 atoms, 18 k-points, bands at 2 k-points): 61 s on 16 vCPUs (AMD EPYC).", "Our DFT code, r²SCAN single point with band energies (24 atoms, 72 k-points, bands at 4 k-points): 24 s on 4 vCPUs (AMD EPYC).", "Our DFT code, r²SCAN DFPT Γ-point phonons, permittivity and Born charges with their ground state (24 atoms, 32 k-points, further k-points of its own for the field's response): 42 s on 16 vCPUs (AMD EPYC).", "pydefect, finite-size charge corrections, 44 runs: 2 to 7 s each on 4 vCPUs, summing to 1.9 min.", "Its runs, timed or not, include those on the perfect crystal, and any on an element, but not those behind its hull of competing phases."]}}